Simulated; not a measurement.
{"formula": "Mn3C", "space_group": "Cmcm", "property": "orbital make-up of the electronic states", "method": {"name": "r²SCAN, with Löwdin's projections of the states", "program": "our DFT code", "known_error": "In our tests on 61 crystals, our DFT code and VASP agreed within 0.05 eV on a centre and 1 point on a share nine times in ten, but another choice of orbitals often changes a share by 10 to 60% of itself, and typically moves a centre by 0.1 eV, or by 0.3 for an early metal's d and 0.7 for a metal's p."}, "notes": ["Our DFT code projects the states on free atoms' orbitals, made orthogonal by Löwdin's method, and our own script averages over energy, so counts and shares are approximate.", "A shell's centre is the mean energy of the middle 80% of its filled states, over all its element's atoms, and its marks are the means around their 10% and 90% points. Its count includes its share of the bonds, so a formally empty shell has one too.", "Energies are from the Fermi level, and states are counted down to −12 eV, or −17 for C 2p. A shell may have gaps between its marks, so its centre is a mean and needn't be a level. Weight in a distant band can pull a mark far out, and the centre too.", "Densities of states are of both spins, and are converged to about 5%, except beside narrow peaks and in dips. Those at the Fermi level are averaged over about 0.1 eV, so beside a steep edge they take in its tail.", "The rest of the states lies in shells that aren't named, such as most elements' outer s, or in no orbital, as between the atoms. Most metals' empty p shells aren't projected on, so their neighbours' counts and shares take in part of that weight.", "The remaining notes are on the crystal's structure and ground state.", "r²SCAN can give a metal moments that are too large, or that the real one lacks, and can choose the wrong order.", "r²SCAN's large moments on Mn made several metals' volumes over 5% too large in our tests."], "caution": "The crystal's structure or ground state is in some doubt; see the notes after the results.", "structure": {"cell": {"a": 2.848, "b": 8.695, "c": 6.871}, "sites": [["Mn", "4c", 0, 0.0878, 0.25], ["Mn", "8f", 0, 0.3606, 0.0673], ["C", "4c", 0, 0.7589, 0.25]], "relaxed_in": "r²SCAN", "starting_structure": "a calculated one from the Alexandria database"}, "values": {"filled_shells": {"Mn 3d": {"electrons_per_atom": 5.6, "centre_eV": -2.86, "lower_mark_eV": -5.2, "upper_mark_eV": -0.8}, "C 2p": {"electrons_per_atom": 3.6, "centre_eV": -5.0, "lower_mark_eV": -7.0, "upper_mark_eV": -1.8}}, "states_at_the_fermi_level_per_eV_per_atom": 0.6, "mean_states_per_eV_per_atom_in_ranges_from_the_fermi_level": {"−1.5 to 0 eV": 0.74, "−0.3 to 0 eV": 0.53, "0 to 0.3 eV": 0.58, "0 to 1.5 eV": 0.8}, "shares_at_the_fermi_level_percent": {"Mn 3d": 83, "C 2p": 6, "the rest": 11}, "states_at_the_fermi_level_per_eV_per_atom_of_its_element": {"Mn 3d": 0.66, "C 2p": 0.13}}, "ground_state": {"method": "r²SCAN", "program": "our DFT code", "energy_above_hull_meV_per_atom": 137, "magnetic_order": "ferrimagnetic"}, "notes_on_the_results": {"notes": ["Within 1.5 eV of the Fermi level the density of states, per eV and atom and averaged over about 0.1 eV, is highest (1.31) at +1.15 eV. Within 1.5 eV of the Fermi level it is lowest (0.40) at +0.55 eV.", "The remaining notes are on the crystal's structure and ground state.", "Another structure of this formula, one built by analogy with a form of Fe₃C, in space group P6_322, lies 69 meV per atom below the crystal.", "Another structure of this formula, one from the Materials Project in space group Pnma, lies 40 meV per atom below the crystal.", "A non-collinear magnetic order, of which none was calculated, is likely to be lower.", "In its magnetic order, a distortion shifts atoms by up to 0.07 Å, which is averaged out in the structure that is given."]}, "run_times": {"this_property": ["Our DFT code, r²SCAN single point with density of states (8 atoms, 845 k-points, 5,760-point k-mesh for the density of states, spin-polarised): 2.0 min on 16 vCPUs (AMD EPYC)."]}}